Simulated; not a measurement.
{"material": "amorphous Ga₆₆In₁₇W₁₇ oxide", "family": "amorphous oxide semiconductors", "design": {"base": "Ga", "second": "W", "second_percent": 17, "third": "In", "third_percent": 17, "fourth": null, "fourth_percent": 0}, "nominal_atomic_percent": {"Ga": 23.96, "In": 6.17, "O": 63.7, "W": 6.17}, "method": "One cell of this glass, which learned potentials quenched from the melt and DFT then relaxed. One cell's values scatter about the glass's. Springs kept the hot anions from pairing. So fast a quench leaves more disorder than a real glass has, and the composition may really crystallise or unmix. VASP then calculated the cells in r²SCAN+rVV10 at one k-point, without spin. A cell counts as relaxed if no force is over 0.15 eV/Å. A learned potential proposes how the ions follow a strain or a field, and directions in which it slides are pinned. That can leave one cell's modulus a fifth too high. The moduli are Voigt's averages, an upper bound. Neighbours are counted within 1.32 times the cation's usual distance to its three nearest anions, and their means are over the cations. The mean bond length averages each kind of bond's median. The formation energy is from the elements' crystals and molecules, whose runs had their own cutoff and k-meshes, with no correction. The electrons' responses are plain r²SCAN's. The spectrum is of independent electrons on a finer mesh, with the empty bands raised by HSE06's shift. Tauc's line is fitted where α is 30,000 to 200,000 per cm, and no gap is given where it ends well below the cells' lowest transitions. The index is at 633 nm, from ε∞ in a finite field, with that spectrum's dispersion.", "check_against_measurements": {"summary": "Against measurements on dense films and bulk glasses of oxides and oxynitrides, this method's mean error, and its root-mean-square error in a change, were: density 1% low and 5% (45 cases); Young's modulus 18% low and 21% (29 cases); index 1% high and 3% (34 cases); dielectric constant κ 3% low and 37% (76 cases); Tauc gap 13% low and 23% (31 cases, and 1 with no value). Over amorphous materials of all sorts, they were 1% high and 2% for 50 bond lengths, and 1% high and 13% for 53 coordination numbers. No formation energy or thermal conductivity was compared.", "properties": {"density": {"bar": "met", "least_change_taken_as_resolved": "12%"}, "Young's modulus": {"bar": "missed, with an error in a change of 21% (23% among films), against a bar of 11% and 64% for predicting no change", "least_change_taken_as_resolved": "26%"}, "refractive index": {"bar": "missed, with an error in a change of 4.1% among films, against a bar of 3.5% and 19% for predicting no change", "least_change_taken_as_resolved": "7%"}, "dielectric constant κ": {"bar": "missed, with an error in a change of 37% (45% among films), against a bar of 15% and 90% for predicting no change", "least_change_taken_as_resolved": "57%"}, "mean bond length": {"bar": "missed, with an error in a change of 2.7% among films, against a bar of 2% and 22% for predicting no change", "least_change_taken_as_resolved": "4%"}, "mean coordination number": {"bar": "missed, with an error in a change of 13% (15% among films), against a bar of 10% and 69% for predicting no change", "least_change_taken_as_resolved": "17%"}}}, "atoms_in_the_cell": {"Ga": 23, "In": 7, "O": 63, "W": 6}, "density_g_per_cm3": 5.648, "youngs_modulus_gpa": 87.379, "mean_coordination": 4.75, "mean_bond_length_angstrom": 1.927, "formation_energy_ev_per_atom": -2.011, "static_dielectric_constant": 9.759, "refractive_index": 1.897, "tauc_gap_ev": 4.037, "bulk_modulus_gpa": 71.217, "shear_modulus_gpa": 33.724, "electronic_dielectric_constant": 3.475, "hse06_gap_between_levels_at_gamma_ev": 3.84, "failures": [], "structure_from_the_learned_potential": {"cubic_cell_side_angstrom": 11.026, "positions_angstrom": {"Ga": [[9.923, 0.041, 6.862], [9.654, 0.814, 9.842], [1.313, 9.604, 5.923], [10.551, 7.114, 5.136], [6.108, 2.233, 2.491], [0.168, 2.935, 7.864], [5.435, 4.755, 9.41], [8.801, 4.565, 9.091], [10.349, 9.334, 0.285], [2.19, 5.297, 1.642], [7.306, 6.294, 4.085], [6.162, 3.563, 5.468], [0.16, 3.239, 2.953], [1.425, 1.502, 5.225], [2.778, 9.38, 0.885], [9.555, 4.416, 5.652], [5.797, 10.47, 0.537], [9.021, 1.099, 1.607], [1.691, 5.28, 6.622], [5.401, 5.231, 1.577], [7.686, 10.291, 8.898], [8.655, 1.909, 4.578], [10.981, 3.578, 0.203]], "In": [[0.195, 9.596, 3.124], [7.95, 9.511, 4.932], [3.423, 3.591, 4.201], [3.71, 2.583, 7.734], [5.145, 7.783, 9.81], [4.874, 6.127, 6.339], [6.353, 2.205, 10.508]], "O": [[1.773, 3.823, 7.743], [1.604, 6.618, 7.974], [3.712, 4.447, 2.229], [0.518, 4.582, 1.777], [2.547, 8.389, 10.028], [9.84, 8.634, 4.347], [6.286, 3.604, 1.307], [5.944, 5.258, 4.688], [4.559, 9.117, 0.35], [0.979, 8.999, 1.267], [8.138, 6.25, 8.731], [9.056, 10.035, 10.166], [9.327, 7.983, 1.348], [6.984, 7.144, 6.257], [3.101, 9.206, 2.836], [10.064, 3.094, 4.372], [4.607, 3.102, 9.57], [7.828, 1.572, 2.961], [9.767, 7.295, 6.88], [7.074, 9.728, 1.666], [8.41, 9.493, 7.069], [6.995, 8.559, 8.777], [7.042, 6.139, 2.184], [1.664, 2.555, 3.67], [4.083, 7.845, 5.333], [1.916, 5.864, 10.898], [2.459, 1.148, 8.813], [6.897, 7.633, 0.062], [4.539, 6.903, 2.767], [0.921, 10.884, 4.563], [1.75, 2.803, 0.119], [10.185, 4.788, 10.209], [8.793, 0.738, 8.198], [10.858, 7.854, 10.026], [1.324, 8.07, 4.891], [8.991, 5.869, 4.638], [10.941, 2.203, 9.549], [5.122, 3.95, 6.891], [6.328, 0.083, 9.888], [2.762, 0.187, 0.47], [8.414, 1.619, 10.99], [9.879, 10.547, 1.825], [7.906, 3.192, 5.645], [4.584, 9.067, 8.061], [4.99, 0.784, 7.432], [7.134, 3.887, 9.427], [1.937, 6.589, 2.937], [5.469, 1.097, 1.212], [0.229, 5.4, 5.539], [9.735, 4.043, 7.497], [4.958, 6.238, 8.387], [5.323, 2.591, 4.108], [8.998, 0.269, 5.219], [7.234, 8.093, 3.619], [3.009, 2.197, 5.804], [0.307, 11.012, 10.493], [4.987, 5.822, 10.909], [5.984, 10.027, 5.534], [0.205, 9.889, 7.275], [3.01, 10.34, 6.062], [0.095, 1.625, 6.562], [3.084, 5.338, 5.41], [10.399, 2.345, 1.546]], "W": [[8.117, 7.596, 7.551], [7.582, 7.96, 1.629], [3.245, 7.635, 3.705], [1.724, 1.163, 10.411], [1.386, 7.097, 9.7], [4.664, 10.227, 6.735]]}}, "structure_relaxed_by_dft": {"cubic_cell_side_angstrom": 10.993, "positions_angstrom": {"Ga": [[9.902, 0.024, 6.849], [9.619, 0.817, 9.82], [1.323, 9.562, 5.921], [10.535, 7.059, 5.1], [6.071, 2.226, 2.493], [0.181, 2.94, 7.851], [5.392, 4.752, 9.384], [8.757, 4.565, 9.078], [10.32, 9.296, 0.275], [2.17, 5.283, 1.618], [7.286, 6.261, 4.075], [6.129, 3.529, 5.476], [0.156, 3.225, 2.937], [1.42, 1.489, 5.205], [2.781, 9.341, 0.898], [9.527, 4.389, 5.643], [5.793, 10.435, 0.547], [8.979, 1.082, 1.601], [1.712, 5.279, 6.595], [5.37, 5.234, 1.583], [7.652, 10.277, 8.856], [8.623, 1.895, 4.569], [10.936, 3.578, 0.198]], "In": [[0.201, 9.55, 3.106], [7.946, 9.482, 4.885], [3.406, 3.588, 4.177], [3.691, 2.581, 7.723], [5.126, 7.774, 9.771], [4.873, 6.129, 6.314], [6.309, 2.206, 10.48]], "O": [[1.788, 3.838, 7.745], [1.624, 6.64, 7.917], [3.686, 4.42, 2.216], [0.484, 4.589, 1.773], [2.552, 8.388, 9.999], [9.826, 8.586, 4.323], [6.258, 3.602, 1.311], [5.915, 5.213, 4.657], [4.565, 9.068, 0.384], [0.981, 8.942, 1.258], [8.084, 6.25, 8.73], [9.014, 9.999, 10.128], [9.329, 7.925, 1.343], [6.979, 7.083, 6.217], [3.087, 9.171, 2.852], [10.041, 3.065, 4.367], [4.564, 3.093, 9.565], [7.788, 1.556, 2.958], [9.746, 7.238, 6.845], [7.09, 9.707, 1.663], [8.425, 9.456, 7.029], [6.945, 8.552, 8.701], [7.038, 6.109, 2.162], [1.666, 2.53, 3.639], [4.092, 7.862, 5.35], [1.901, 5.846, 10.835], [2.453, 1.137, 8.793], [6.89, 7.614, 0.039], [4.531, 6.854, 2.791], [0.898, 10.834, 4.554], [1.76, 2.817, 0.133], [10.153, 4.814, 10.179], [8.761, 0.753, 8.167], [10.815, 7.847, 9.962], [1.353, 8.01, 4.905], [8.977, 5.829, 4.599], [10.915, 2.214, 9.546], [5.101, 3.961, 6.9], [6.289, 0.086, 9.853], [2.761, 0.185, 0.495], [8.364, 1.624, 10.956], [9.856, 10.501, 1.818], [7.881, 3.173, 5.653], [4.538, 9.06, 8.04], [4.994, 0.81, 7.393], [7.091, 3.878, 9.399], [1.921, 6.58, 2.911], [5.435, 1.092, 1.211], [0.248, 5.344, 5.505], [9.703, 4.044, 7.493], [4.912, 6.235, 8.359], [5.285, 2.55, 4.12], [8.996, 0.254, 5.191], [7.201, 8.064, 3.597], [2.986, 2.233, 5.795], [0.305, 10.982, 10.477], [4.943, 5.827, 10.881], [5.993, 9.995, 5.521], [0.23, 9.848, 7.294], [3.003, 10.357, 6.014], [0.101, 1.615, 6.561], [3.085, 5.371, 5.351], [10.374, 2.315, 1.53]], "W": [[8.105, 7.572, 7.521], [7.575, 7.923, 1.614], [3.227, 7.597, 3.73], [1.724, 1.17, 10.4], [1.387, 7.098, 9.649], [4.653, 10.21, 6.704]]}}, "run_times": ["melt and quench on the learned potential PET-MAD-S 1.6 (with VASP's single points, to correct its pressure), 6 runs (99 to 103 atoms): 1,889 to 3,429 s each on 16 vCPUs (AMD EPYC, Intel Xeon).", "r²SCAN+rVV10 relaxation in VASP, 6 runs (99 to 103 atoms): 1,332 to 7,175 s each on 16 vCPUs (AMD EPYC, Intel Xeon).", "r²SCAN response to a field in VASP, 4 runs (99 atoms): 2,455 to 3,723 s each on 16 vCPUs (AMD EPYC, Intel Xeon).", "r²SCAN+rVV10 force constants in VASP, 4 runs (99 atoms): 1,333 to 1,779 s each on 16 vCPUs (AMD EPYC, Intel Xeon).", "r²SCAN+rVV10 elastic constants in VASP, 6 runs (99 to 103 atoms): 2,274 to 4,944 s each on 16 vCPUs (AMD EPYC, Intel Xeon).", "HSE06 levels in VASP, 4 runs (99 atoms): 285 to 385 s each on 16 vCPUs (AMD EPYC, Intel Xeon).", "r²SCAN optical spectrum in VASP, 4 runs (99 atoms): 1,607 to 3,071 s each on 16 vCPUs (AMD EPYC, Intel Xeon)."]}